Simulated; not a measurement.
{"formula": "Sr2InSbO6", "space_group": "P2_1/c", "property": "Seebeck coefficient against doping and temperature", "of": {"carriers": "holes"}, "method": {"name": "Boltzmann equation at a constant relaxation time, on r²SCAN's bands with spin–orbit coupling", "program": "The DFT code and BoltzTraP2 26.3.1", "known_error": "In our only tests with gaps over 1 eV in r²SCAN, on three oxides and TiCoSb, whose gaps reach 2.2 eV, it fell short of all 14 measured coefficients, typically by a third. Our checks add no k-points between the lines that a note describes, so a value can occasionally be off by several times what they show, above all where many bands cross near an edge, as in a supercell."}, "notes": ["Each mass is that of one parabolic band with as many holes and the same conductivity or Seebeck coefficient.", "The values without an axis are for grains of all orientations side by side. In so low a symmetry the axes are the conductivity's principal ones, which are found anew at each doping and temperature.", "While one sign of carrier conducts, the coefficient depends on how the relaxation time changes with energy, and not on its length. The second set of values has scattering in proportion to the density of states, which in doped crystals missed measurements by more, nearly always falling short, and sometimes had the wrong sign.", "Doping only moves the Fermi level in the static crystal's bands, which is crude at 10²¹ per cm³. Phonon drag and polarons are left out, and whether the crystal can be so doped or so heated isn't calculated.", "The remaining notes are on the crystal's structure and ground state.", "The gap in r²SCAN is typically 20 to 30% too narrow, by our tests."], "caution": "Some of these results are doubtful; see the notes after them.", "values": {"net_doping_per_cm3": [1e+18, 1e+19, 1e+20, 1e+21], "seebeck_coefficient_microvolt_per_K": {"300 K": [677, 479, 286, 123], "600 K": [773, 575, 378, 188], "900 K": [822, 623, 425, 230]}, "seebeck_coefficient_with_scattering_by_density_of_states_microvolt_per_K": {"300 K": [608, 410, 216, 57], "600 K": [702, 504, 307, 119], "900 K": [759, 560, 362, 168]}, "seebeck_coefficient_by_axis_microvolt_per_K": {"best conducting": {"300 K": [674, 476, 283, 121], "600 K": [769, 571, 373, 183], "900 K": [816, 617, 419, 236]}, "second": {"300 K": [671, 473, 279, 130], "600 K": [770, 572, 375, 194], "900 K": [828, 629, 431, 224]}, "third": {"300 K": [688, 490, 297, 117], "600 K": [781, 583, 385, 187], "900 K": [822, 624, 426, 231]}}, "conductivity_over_relaxation_time_1e18_per_ohm_m_s": {"300 K": [0.012, 0.12, 1.2, 10], "600 K": [0.0083, 0.083, 0.82, 7.3], "900 K": [0.0057, 0.057, 0.56, 5.2]}, "conductivity_over_relaxation_time_by_axis_1e18_per_ohm_m_s": {"best conducting": {"300 K": [0.013, 0.13, 1.2, 11], "600 K": [0.0087, 0.087, 0.86, 7.6], "900 K": [0.0058, 0.058, 0.57, 5.2]}, "second": {"300 K": [0.012, 0.12, 1.2, 10], "600 K": [0.0082, 0.081, 0.8, 7.3], "900 K": [0.0057, 0.057, 0.56, 5.2]}, "third": {"300 K": [0.011, 0.11, 1.1, 10], "600 K": [0.0081, 0.081, 0.8, 7.1], "900 K": [0.0055, 0.055, 0.55, 5.0]}}, "fermi_level_below_the_valence_band_top_eV": {"300 K": [-0.14, -0.08, -0.01, 0.07], "600 K": [-0.34, -0.22, -0.1, 0.03], "900 K": [-0.58, -0.4, -0.22, -0.04]}, "conductivity_mass_in_electron_masses": {"300 K": [2.4, 2.4, 2.4, 2.7], "600 K": [3.4, 3.4, 3.4, 3.9], "900 K": [5.0, 5.0, 5.0, 5.5]}, "seebeck_mass_in_electron_masses": {"300 K": [4.2, 4.2, 4.2, 4.6], "600 K": [4.4, 4.4, 4.4, 4.3], "900 K": [4.2, 4.2, 4.2, 4.1]}, "highest_power_factor_over_relaxation_time_1e10_W_per_m_K2_s": {"300 K": 16, "600 K": 26, "900 K": 27}, "doping_at_that_power_factor_per_cm3": {"300 K": 8e+20, "600 K": 1e+21, "900 K": 1e+21}, "seebeck_coefficient_at_that_power_factor_microvolt_per_K": {"300 K": 134, "600 K": 188, "900 K": 230}, "gap_of_these_bands_eV": 2.64}, "structure": {"cell": {"a": 5.736, "b": 5.754, "c": 9.925, "beta": 125.2}, "sites": [["Sr", "4e", 0.2563, 0.0298, 0.75], ["In", "2a", 0, 0, 0], ["Sb", "2d", 0.5, 0, 0.5], ["O", "4e", 0.1901, 0.016, 0.2604], ["O", "4e", 0.2628, 0.7064, 0.0362], ["O", "4e", 0.3338, 0.2258, 0.038]], "relaxed_in": "r²SCAN", "starting_structure": "a calculated one from the Materials Project"}, "ground_state": {"method": "r²SCAN", "program": "dft", "energy_above_hull_meV_per_atom": 0, "magnetic_order": "none"}, "notes_on_the_results": {"notes": ["The bands have a gap of 2.64 eV, against a gap of 2.64 eV without spin–orbit coupling.", "Within 0.3 eV of their top, the valence bands have maxima at the zone-boundary point k = (0.5, 0.5, −0.5) (one valley, shared by 2 bands), at Γ (one valley, 0.06 eV lower), at the zone-boundary point k = (0, 0, 0.5) (one valley, 0.14 eV lower), at a point near k = (0.19, 0, −0.09) (2 valleys, 0.16 eV lower) and further off at other points. Here k is in the reciprocal axes of the conventional cell. Valleys with a barrier of under 15 meV between them count as one. Where two bands cross, the interpolation can make the crossing look like a valley.", "The sums count the calculated bands' states within 1.2 eV of the band edges, with BoltzTraP2's limit on the Fermi function's argument (fd._FD_XMAX) set to 60. For the second set, our script finds the mean squared velocity at each energy in bins of 0.005 meV, on up to eight randomly shifted k-meshes.", "BoltzTraP2 interpolated the bands from 588 k-points that symmetry leaves distinct, and misses further points near the edges by about 1 meV. The crystal's lattice planes lie up to 8.1 Å apart, so each k-point near a band edge was put on a line of 12 across the zone, at right angles to those planes. As a check, the sums were repeated with lines of half as many, and with a Fourier series that is smoother from one line to the next, each time with other random shifts. That changes the given tables of Seebeck coefficients and conductivities by 2% or less, with a coefficient's size taken as at least 86 μV/K and at most 500.", "The highest power factor is sought among the dopings of 10¹⁷ to 10²¹ per cm³ that give the coefficient the carriers' own sign, and leave the Fermi level within 0.5 eV of the gap. At 600 and 900 K it is still rising at one of those limits.", "The remaining notes are on the crystal's structure and ground state.", "Learned potentials relaxed some other structures of this formula and put them higher, and DFT didn't calculate them, so one may still be lower."]}, "run_times": {"this_property": ["r²SCAN+SOC single point with band energies, 3 runs (20 atoms, 36 k-points): from 26 s (bands at 48 k-points) to 63 s (bands at 131 k-points) on 16 vCPUs (AMD EPYC), summing to 2.0 min.", "r²SCAN+SOC single point with band energies, 2 runs (20 atoms, 36 k-points): 61 s (bands at 202 k-points) and 4.9 min (bands at 203 k-points) on 16 vCPUs (Intel Xeon).", "BoltzTraP2, band interpolation and Boltzmann transport, 3 runs (20 atoms, 18 bands): from 29 s (375 irreducible k-points) to 30 s (588 irreducible k-points) on 4 vCPUs (AMD EPYC), summing to 89 s.", "BoltzTraP2, band interpolation and search for valleys (20 atoms, 18 bands, 189 irreducible k-points): 3 s on 4 vCPUs (Intel Xeon).", "Together these used 2.2 vCPU-hours."]}}